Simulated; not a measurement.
{"formula": "Pd3Te", "space_group": "I-4", "property": "plasma frequency and Fermi velocity", "method": {"name": "r²SCAN", "program": "The DFT code and BoltzTraP2 26.3.1", "known_error": "In our tests on 28 metals, its plasma frequencies missed the measured ones by 13% in the median and were mostly too high, most of all in the magnets Fe and FeSn, at 1.7 and 2.6 times the measured."}, "notes": ["BoltzTraP2 interpolated the bands from 294 irreducible k-points. The sums over the Fermi surface are at 300 K, without spin–orbit coupling. The plasma frequency is Drude's, unscreened. All electrons are taken to have one mean free path λ, which isn't calculated. Correlations that make electrons heavier are left out."], "caution": "The crystal's structure or ground state is in some doubt; see the notes after the results.", "structure": {"cell": {"a": 10.349, "c": 5.2}, "sites": [["Pd", "8g", 0.0303, 0.1391, 0.2248], ["Pd", "8g", 0.0722, 0.6114, 0.0382], ["Pd", "8g", 0.1791, 0.7217, 0.4783], ["Te", "8g", 0.0404, 0.2213, 0.722]], "relaxed_in": "r²SCAN", "starting_structure": "a calculated one from the Alexandria database"}, "values": {"plasma_frequency_eV": 2.1, "rms_fermi_velocity_1e5_m_per_s": 2.92, "resistivity_times_mean_free_path_1e-16_ohm_m2": 35.8, "lowest_plasma_frequency_eV": 1.83, "highest_plasma_frequency_eV": 2.57, "resistivity_times_mean_free_path_along_best_axis_1e-16_ohm_m2": 24.4, "resistivity_times_mean_free_path_along_worst_axis_1e-16_ohm_m2": 46.7}, "ground_state": {"method": "r²SCAN", "program": "dft", "energy_above_hull_meV_per_atom": 35, "magnetic_order": "none"}, "notes_on_the_results": {"notes": ["The plasma frequency is 1.83 eV in the ab plane and 2.57 along c, with a root mean square of 2.10. On their own k-mesh, these sums have 0.35 states per eV and atom at the Fermi level.", "The resistivity times λ is 46.7 × 10⁻¹⁶ Ω m² in the ab plane and 24.4 along c, with a harmonic mean of 35.8.", "The remaining notes are on the crystal's structure and ground state.", "Learned potentials relaxed some other structures of this formula and put them higher, and DFT didn't calculate them, so one may still be lower."]}, "run_times": {"this_property": ["r²SCAN single point with band energies, 5 runs (16 atoms, 160 k-points): from 23 s (bands at 50 k-points) to 90 s (bands at 320 k-points) on 16 vCPUs (AMD EPYC), summing to 4.8 min.", "BoltzTraP2, band interpolation and Boltzmann transport, 3 runs (16 atoms): from 3 s (9 bands, 50 irreducible k-points) to 3 s (10 bands, 294 irreducible k-points) on 4 vCPUs (Intel Xeon), summing to 9 s.", "Together these used 77 vCPU-minutes."]}}